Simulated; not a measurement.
{"formula": "La6P5Se", "space_group": "C2/m", "property": "electric field gradients and quadrupole couplings", "method": {"name": "r²SCAN+rVV10", "program": "dft", "known_error": "In our tests on 74 crystals, 83 quadrupole couplings of various elements lay typically 10% from the measured ones, and within 25% four times in five, though small ones can be far off."}, "notes": ["The gradients are for atoms at rest. Vzz is the tensor's principal value of largest size. A coupling is the size of eQVzz/h, for the isotope's tabulated quadrupole moment Q (Stone, IAEA, INDC(NDS)-0833, 2021). A site's number counts its element's sites in the structure's order."], "caution": "Some of these results are doubtful; see the notes after them.", "structure": {"cell": {"a": 7.412, "b": 12.841, "c": 7.409, "beta": 109.48}, "sites": [["La", "4i", 0.2442, 0, 0.7547], ["La", "8j", 0.2448, 0.1704, 0.246], ["P", "2a", 0, 0, 0], ["P", "4g", 0, 0.335, 0], ["P", "4h", 0, 0.167, 0.5], ["Se", "2d", 0, 0.5, 0.5]], "relaxed_in": "r²SCAN+rVV10", "starting_structure": "a calculated one from the Alexandria database"}, "values": {"sites": {"La1": {"Vzz_1e21_V_per_m2": 3.46, "asymmetry": 0.09, "Vzz_axis": "along its bonds to P and Se", "isotope": "139La", "quadrupole_coupling_size_MHz": 17.3, "highest_NQR_line_MHz": 3.69}, "La2": {"Vzz_1e21_V_per_m2": 3.57, "asymmetry": 0.03, "Vzz_axis": "along its bonds to P and Se", "isotope": "139La", "quadrupole_coupling_size_MHz": 17.8, "highest_NQR_line_MHz": 3.81}, "P1": {"Vzz_1e21_V_per_m2": -1.0, "asymmetry": 0.44}, "P2": {"Vzz_1e21_V_per_m2": 0.53, "asymmetry": 0.13}, "P3": {"Vzz_1e21_V_per_m2": -0.22, "asymmetry": 0.26}, "Se": {"Vzz_1e21_V_per_m2": -0.08, "asymmetry": 1.0}}}, "ground_state": {"method": "r²SCAN+rVV10", "program": "dft", "energy_above_hull_meV_per_atom": 0, "magnetic_order": "none"}, "notes_on_the_results": {"notes": ["At P1, P2, P3 and Se, a coarser mesh of k-points may change the gradient by up to a quarter, or by 0.04 × 10²¹ V/m² where it is small.", "Where the asymmetry is near 1, Vzz's sign and axis say little."]}, "run_times": {"this_property": ["r²SCAN+rVV10 single point with electric field gradients, 2 runs (12 atoms): 17 s (288 k-points) and 22 s (576 k-points) on 16 vCPUs (AMD EPYC)."]}}